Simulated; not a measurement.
{"formula": "YAg2Cl5", "space_group": "C2/c", "property": "band gap", "method": {"name": "HSE06, without phonons or spin–orbit coupling, but for the values that name the coupling", "program": "dft"}, "notes": ["Coordinates of k are in the reciprocal axes of the conventional cell."], "structure": {"cell": {"a": 12.637, "b": 6.972, "c": 9.687, "beta": 110.28}, "sites": [["Ag", "8f", 0.1203, 0.4684, 0.1966], ["Y", "4a", 0, 0, 0], ["Cl", "4e", 0, 0.8333, 0.25], ["Cl", "8f", 0.0926, 0.3212, 0.4503], ["Cl", "8f", 0.2001, 0.1423, 0.1339]], "relaxed_in": "r²SCAN+rVV10", "starting_structure": "a calculated one from the Alexandria database"}, "values": {"band_gap_eV": 4.21, "gap_type": "indirect", "valence_top_at": "zone-boundary point k = (1, 0, 0)", "conduction_bottom_at": "Γ", "least_direct_gap_eV": 4.39, "least_direct_gap_at": "Γ", "band_gap_with_spin_orbit_eV": 4.18}, "ground_state": {"method": "r²SCAN+rVV10", "program": "dft", "energy_above_hull_meV_per_atom": 34, "band_gap_eV": 3.2, "magnetic_order": "none"}, "notes_on_the_results": {"notes": ["The gap with spin–orbit coupling is HSE06's, less the 0.03 eV that the coupling takes from the gap in r²SCAN on this structure."], "on_the_method": {"known_error": "In our tests on ten ionic halides to which it gave 4 to 6 eV, HSE06 was 1.1 to 2.6 eV narrower than the measured band gap."}}, "run_times": {"this_property": ["HSE06 single point with band energies (16 atoms, 15 k-points, bands at 6 k-points): 24 s on 16 vCPUs (Intel Xeon).", "r²SCAN single point (16 atoms, 30 k-points): 15 s on 4 vCPUs (Intel Xeon).", "r²SCAN single point (16 atoms, 98 k-points): 10 s on 16 vCPUs (Intel Xeon).", "r²SCAN single point with band energies, 2 runs (16 atoms, 30 k-points): 6 s (bands at 25 k-points) and 19 s (bands at 73 k-points) on 16 vCPUs (Intel Xeon).", "r²SCAN+SOC single point with band energies (16 atoms, 30 k-points, with a search for the band edges over many further k-points): 36 s on 16 vCPUs (Intel Xeon).", "Together these used 26 vCPU-minutes.", "Of these, the runs added for a study of the band edges with spin–orbit coupling (methods run: r²SCAN, r²SCAN+SOC) used 20 vCPU-minutes.", "A calculation may also rest on runs that weren't added for it."]}}